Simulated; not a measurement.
{"formula": "CeOF", "space_group": "P4/nmm", "property": "band gap", "method": {"name": "HSE06, without phonons or spin–orbit coupling", "program": "dft", "known_error": "We have no test on such magnets, and in our tests on 44 magnetic insulators of 3d metals HSE06 missed the measured gap by 0.7 eV on average."}, "notes": ["The least direct gap is taken within one spin.", "HSE06's band edges were sought on its k-mesh, at points where the ground state's bands lie at or near their edges, and where its own levels pointed to a narrower gap. So a place that symmetry doesn't fix is usually taken from those bands, and is only rough.", "Coordinates of k are in the reciprocal axes of the conventional cell.", "The remaining notes are on the crystal's structure and ground state.", "r²SCAN+U can choose the wrong magnetic order, or give one to a crystal that really has none."], "caution": "The crystal's structure or ground state is in some doubt; see the notes after the results.", "structure": {"origin_choice": 2, "cell": {"a": 4.034, "c": 5.77}, "sites": [["Ce", "2c", 0.25, 0.25, 0.215], ["O", "2a", 0.75, 0.25, 0], ["F", "2b", 0.75, 0.25, 0.5]], "relaxed_in": "r²SCAN+U (U = 1 eV on Ce)", "starting_structure": "a calculated one from the Materials Project"}, "values": {"band_gap_eV": 3.88, "gap_type": "indirect", "valence_top_at": "M", "conduction_bottom_at": "near k = (0.33, 0.33, 0.5)", "least_direct_gap_eV": 3.91, "least_direct_gap_at": "near k = (0.33, 0.33, 0.5)", "sizes_of_the_largest_moments_within_atomic_spheres_μB": {"Ce": 0.94}}, "ground_state": {"method": "r²SCAN+U", "program": "dft", "energy_above_hull_meV_per_atom": 0, "band_gap_eV": 1.67, "magnetic_order": "ferromagnetic", "kind_of_order_is_decided_in_this_method": false}, "notes_on_the_results": {"notes": ["Both edges belong to the majority spin.", "The remaining notes are on the crystal's structure and ground state.", "The magnetic order is undecided, since the lowest states are too close to rank with confidence.", "An order of the f orbitals shifts atoms by up to 0.04 Å, which is averaged out in the structure that is given."]}, "run_times": {"this_property": ["HSE06 single point with band energies, 2 runs (6 atoms, 72 k-points, spin-polarised): 8.6 min (bands at 2 k-points) and 13 min (bands at 5 k-points) on 16 vCPUs (AMD EPYC)."]}}